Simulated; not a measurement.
{"formula": "MgS", "space_group": "Fm-3m", "property": "point defect", "of": {"defect": "interstitial Mg"}, "method": {"name": "HSE06 supercell at one k-point, with the atoms held where r²SCAN left them after a search in PBEsol, and corrected for its size", "program": "VASP 6.6.1, with our DFT code for the band gap and the permittivities, and pydefect 0.10.1 for the correction", "known_error": "This sort of defect wasn't checked systematically, but donors' levels deeper than 0.1 eV were 0.3 eV from measured ones on average, and anion vacancies' 0.5 eV."}, "notes": ["Charges from +2 to 0 were calculated, in a supercell of 54 atoms whose images lie 11.0 Å apart. There, at one mean-value k-point, away from Γ, VASP relaxed three defect structures with PBEsol, and then, with r²SCAN, the best at each charge that the defect held. A relaxation stops, often at its first step in the second functional, once it is predicted to gain under 4 meV more in the first or 8 meV in the second, and that gain is counted. One that runs out of steps may have up to 50 meV left. The size correction (after Kumagai and Oba) uses a static permittivity of 14.5.", "Only the nearest neighbours are listed, so longer bonds may be left out.", "The remaining notes are on the crystal's structure and ground state.", "The gap in r²SCAN is typically 20 to 30% too narrow, by our tests."], "caution": "Some of these results are doubtful; see the notes after them.", "values": {"host_band_gap_eV": 3.81, "stable_charges": [2, 1, 0], "further_charges_may_be_stable": true, "transition_levels": [{"charges": "+2/+1", "above_valence_band_eV": 3.31, "below_conduction_band_eV": 0.5}, {"charges": "+1/0", "above_valence_band_eV": null, "below_conduction_band_eV": null}]}, "structure": {"cell": {"a": 5.204}, "sites": [["Mg", "4a", 0, 0, 0], ["S", "4b", 0.5, 0.5, 0.5]], "relaxed_in": "r²SCAN", "starting_structure": "a measured one from the Crystallography Open Database"}, "ground_state": {"method": "r²SCAN", "program": "our DFT code", "energy_above_hull_meV_per_atom": 0, "magnetic_order": "none"}, "notes_on_the_results": {"notes": ["VASP then ran HSE06 on three of the defect's structures and on the perfect cell, with the atoms held. Those are the states that were stable in r²SCAN or might become so, and the hybrid hasn't tested any other charge. The valence-band top is the perfect cell's highest level, moved by r²SCAN's step from its k-point to the true top, and the gap of 3.8 eV is HSE06's by our DFT code.", "As the Fermi level rises through the gap, the defect's charge goes from +2 to +1, then 0. (+2/+1) lies 3.31 eV above the valence-band top and 0.50 eV below the conduction-band bottom. (+1/0) isn't settled: at a charge of 0, a further electron may well be held like the one before it, but this method can't show by how much. It isn't known whether the defect can turn negative.", "Counting from the valence-band top, the study from r²SCAN's energies, in the same gap, has (+2/+1) at 3.08 eV; (+1/0) not settled. That study's energy at a charge of +1 isn't plain r²SCAN's, whose self-interaction tends to spread a carrier. The trapped electron's energy is taken from its orbital, as calculated in the same structure without that carrier. Not all of that study's levels are settled.", "At a charge of +2, it has 4 S at 2.29 Å and 4 Mg at 2.71 Å. At a charge of +1, with one unpaired electron and 56% of the atoms' spin on two Mg, it has 4 S at 2.32 to 2.55 Å and 4 Mg at 2.58 to 2.78 Å, and one Mg atom has moved 0.8 Å away from it.", "With self-interaction taken out, the study in r²SCAN traps an electron 0.73 eV from the conduction-band bottom, at a charge of +1. Methods can differ by half an eV or more on such a carrier, even on one structure.", "HSE06 often makes so wide a gap too narrow, by a few tenths of an eV or, in the widest, by over 2 eV, so levels may lie further from one edge or both than is given, and one just inside the true gap may be missed.", "The remaining notes are on the crystal's structure and ground state.", "Learned potentials relaxed some other structures of this formula and put them higher, and DFT didn't calculate them, so one may still be lower."]}, "run_times": {"this_property": ["Our DFT code, r²SCAN single point (2 atoms, 6×6×6 k-mesh): 3 s on 4 vCPUs (Intel Xeon).", "Our DFT code, HSE06 single point with band energies (2 atoms, 5×5×5 k-mesh, bands at 3 k-points): 2 s on 16 vCPUs (AMD EPYC 9R45).", "Our DFT code, r²SCAN single point with band energies (2 atoms, 8×8×8 k-mesh, bands at 4 k-points): 6 s on 4 vCPUs (Intel Xeon).", "Our DFT code, r²SCAN DFPT Γ-point phonons, permittivity and Born charges with their ground state (2 atoms, 6×6×6 k-mesh, 6×6×6 k-mesh for the density and further k-points of its own for the field's response): 13 s on 4 vCPUs (Intel Xeon).", "pydefect, finite-size charge corrections, 10 runs: 2 to 3 s each on 4 vCPUs, summing to 23 s.", "Its runs, timed or not, include those on the perfect crystal, and the semilocal search for the defect's structures."]}}